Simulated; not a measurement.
{"formula": "Be2TeSe", "space_group": "I-42d", "property": "relaxed structure and formation energy", "method": {"name": "r²SCAN", "program": "dft", "known_error": "On compounds other than oxides and halides in our tests, it missed measured formation enthalpies by 0.06 eV per atom and volumes by 1.6% on average. Its competing phases and elements may have used any of our builds. Put on one zero, their energies agreed within 0.13 meV per atom in nine of ten, but about one magnetic run in fifty ended in another state."}, "notes": ["A learned potential took the relaxation's first steps, and DFT finished it. No distortion of lower symmetry was looked for, except any that an order of spins or orbitals brings, so the crystal may be unstable against one.", "The values with spin–orbit coupling rest on a further run, with no atom moved. All the others leave it out.", "The hull is built from a list of measured and predicted phases of these elements, in the same method. Most of those were relaxed by a learned potential and then loosely by DFT, which in a few left the potential's cell as it was.", "The formation energy is relative to hcp Be, trigonal Te and trigonal Se.", "Our list of phases has no other structure of this formula, so none was compared.", "The gap in r²SCAN is typically 20 to 30% too narrow, by our tests.", "With spin–orbit coupling a gap in r²SCAN is usually too narrow, so it needn't be nearer the real one than the gap without."], "values": {"formation_energy_eV_per_atom": -0.674, "energy_above_hull_meV_per_atom": 28, "cohesive_energy_eV_per_atom": 3.77, "band_gap_eV": 2.62, "gap_is_direct": true, "least_direct_gap_eV": 2.62, "density_g_per_cm3": 4.71, "volume_Å3_per_atom": 19.79, "magnetic_order": "none", "formation_energy_with_spin_orbit_eV_per_atom": -0.667, "band_gap_with_spin_orbit_eV": 2.43, "least_direct_gap_with_spin_orbit_eV": 2.43, "dimensions_of_bonding": 3, "is_polar": false, "nearest_neighbours_Å": {"Be–Se": 2.26, "Be–Te": 2.43}, "neighbours": {"Be": "2 Se at 2.26 Å and 2 Te at 2.43 Å [BeSe₂Te₂ tetrahedron, angles 104 to 116°]", "Te": "4 Be at 2.43 Å", "Se": "4 Be at 2.26 Å"}, "shortest_distances_of_other_pairs_Å": {"Be–Be": 3.62}, "lowest_mixture_of_other_formulas": [{"formula": "BeSe", "space_group": "F-43m", "share_of_atoms": 0.5, "formation_energy_eV_per_atom": -0.939, "structure_is_from": "the Materials Project"}, {"formula": "BeTe", "space_group": "F-43m", "share_of_atoms": 0.5, "formation_energy_eV_per_atom": -0.465, "structure_is_from": "the Materials Project"}], "energy_above_that_mixture_meV_per_atom": 28}, "structure": {"cell": {"a": 5.412, "c": 10.811}, "sites": [["Be", "8d", 0.2779, 0.25, 0.125], ["Te", "4a", 0, 0, 0], ["Se", "4b", 0, 0, 0.5]], "relaxed_in": "r²SCAN", "before_relaxation": {"source": "a calculated one from the Alexandria database", "space_group": "I-42d", "cell": {"a": 5.428, "c": 10.837}, "sites": [["Be", "8d", 0.2777, 0.25, 0.125], ["Te", "4a", 0, 0, 0], ["Se", "4b", 0, 0, 0.5]]}}, "notes_on_the_results": {"notes": ["Through its 2 Te and 2 Se, Be shares corners with 12 Be (Be–Se/Te–Be 107 to 113°).", "No moments survive from a start with parallel spins.", "The band gap is direct, at Γ."]}, "run_times": {"relaxation_and_ground_state": ["The learned potential PET-MAD, first guess at the structure, which DFT may not use (8 atoms): 9 s on 4 vCPUs (AMD EPYC).", "r²SCAN single point, 3 runs (8 atoms): from 3 s (36 k-points) to 11 s (245 k-points) on 4 vCPUs (AMD EPYC), summing to 23 s.", "r²SCAN relaxation (8 atoms, 75 k-points, 4 steps): 6 s on 4 vCPUs (AMD EPYC).", "r²SCAN single point with band energies, 2 runs (8 atoms, 75 k-points): 4 s (bands at 6 k-points) and 13 s (bands at 61 k-points) on 4 vCPUs (AMD EPYC).", "r²SCAN+SOC single point with band energies (8 atoms, 36 k-points, bands at 9 k-points): 9 s on 4 vCPUs (AMD EPYC).", "r²SCAN+SOC single point with band energies (8 atoms, 36 k-points, with a search for the band edges over many further k-points): 8 s on 16 vCPUs (AMD EPYC).", "Together these used 6.4 vCPU-minutes."]}}